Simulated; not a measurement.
{"formula": "C4H4CaO6", "space_group": "C2/c", "property": "point defect", "of": {"defect": "O vacancy", "site": ["O", "8f", 0.1048, 0.4605, 0.7988]}, "method": {"name": "DD-RSH-CAM supercell at one k-point, with the atoms held where r²SCAN+rVV10 left them after a search in PBEsol, and corrected for its size", "program": "VASP 6.6.1, with our DFT code for the band gap and the permittivities, and pydefect 0.10.1 for the correction", "known_error": "Seven anion vacancies' levels were 0.2 eV from measured ones on average."}, "notes": ["Only the nearest neighbours are listed, so longer bonds may be left out.", "In our tests on nine oxides of Zn, Cd or main-group metals, DD-RSH-CAM's gap was always wider than the measured one, by 0.7 eV on average. So this gap may be too wide, and levels may lie nearer one edge or both than is given.", "The remaining notes are on the crystal's structure and ground state.", "The gap in r²SCAN+rVV10 is typically 20 to 30% too narrow, by our tests."], "caution": "Some of these results are doubtful; see the notes after them.", "structure": {"cell": {"a": 17.462, "b": 7.839, "c": 9.404, "beta": 121.6}, "sites": [["Ca", "8f", 0.1249, 0.2308, 0.2989], ["H", "8f", 0.0745, 0.4044, 0.8511], ["H", "8f", 0.1313, 0.1044, 0.9347], ["H", "8f", 0.1549, 0.4186, 0.6509], ["H", "8f", 0.2298, 0.2237, 0.8866], ["C", "8f", 0.0262, 0.305, 0.5317], ["C", "8f", 0.1146, 0.351, 0.6906], ["C", "8f", 0.1656, 0.1863, 0.7763], ["C", "8f", 0.1886, 0.088, 0.6638], ["O", "8f", 0.0329, 0.2305, 0.419], ["O", "8f", 0.0482, 0.3393, 0.9859], ["O", "8f", 0.1048, 0.4605, 0.7988], ["O", "8f", 0.1152, 0.0805, 0.8193], ["O", "8f", 0.1695, 0.0676, 0.1419], ["O", "8f", 0.2261, 0.1683, 0.5999]], "relaxed_in": "r²SCAN+rVV10", "starting_structure": "a measured one from the Crystallography Open Database"}, "values": {"host_band_gap_eV": 9.11, "stable_charges": [2, 0], "transition_levels": [{"charges": "+2/0", "above_valence_band_eV": 2.81, "below_conduction_band_eV": 6.29}]}, "ground_state": {"method": "r²SCAN+rVV10", "program": "our DFT code", "energy_above_hull_meV_per_atom": 133, "magnetic_order": "none"}, "notes_on_the_results": {"notes": ["Charges from +2 to −2 were calculated, in a supercell of 120 atoms whose images lie 9.6 Å apart. There, at one mean-value k-point, away from Γ, VASP relaxed eleven defect structures with PBEsol, and then, with r²SCAN+rVV10, the best at each charge that the defect held. A relaxation stops, often at its first step in the second functional, once it is predicted to gain under 4 meV more in the first or 8 meV in the second, and that gain is counted. One that runs out of steps may have up to 50 meV left. The size correction (after Kumagai and Oba) uses a static permittivity of 4.7 to 5.5 by axis. Of three sites it is on the one that is lowest at a charge of 0, by 2.66 and 2.67 eV in PBEsol. Its other charges were started only there, and on another site its levels may differ. Of the six sites that O has, only three were calculated.", "VASP then ran DD-RSH-CAM on three of the defect's structures and on the perfect cell, with the atoms held. Those are the states that were stable in r²SCAN or might become so, and the hybrid hasn't tested any other charge. The valence-band top is the perfect cell's highest level, moved by r²SCAN's step from its k-point to the true top, and the gap of 9.1 eV is DD-RSH-CAM's by our DFT code. DD-RSH-CAM's share of exact exchange falls from 100% at short range to 37% at long range, which is the inverse of the crystal's electronic permittivity, and is half way between at 0.3 Å.", "As the Fermi level rises through the gap, the defect's charge goes from +2 to 0. (+2/0) lies 2.81 eV above the valence-band top and 6.29 eV below the conduction-band bottom. It takes more than one electron at once (negative U), and there the charge +1 lies 1.03 eV higher. No negative state was found to be stable in the gap.", "Counting from the valence-band top, the study from r²SCAN+rVV10's energies, in HSE06's gap of 6.3 eV, has (+2/0) at 1.11 eV. That puts (+2/0) 5.20 eV below HSE06's conduction-band bottom.", "At a charge of 0, its nearest H (at first 1.00 Å away) moves about 0.35 Å inwards, and one C and one H have formed a bond of 1.09 Å. At a charge of +2, one H atom nearby moves 1.6 Å towards the site, and then has 1 C at 1.10 Å, while one other H atom moves 1.1 Å away from the site, and 6 atoms have between them formed 2 H–O bonds of 0.99 to 1.14 Å and 1 C–C bond of 1.58 Å.", "At a charge of +2, DD-RSH-CAM leaves a force of 1.7 eV/Å, net of any in the perfect cell, on an atom, so that state might gain up to some tenths of an eV by relaxing."]}, "run_times": {"this_property": ["Our DFT code, r²SCAN DFPT permittivity and Born charges with their ground state (60 atoms, 24 k-points, further k-points of its own for the field's response): 34 s on 16 vCPUs (Intel Xeon).", "Our DFT code, RPA@r²SCAN dielectric matrix at one q-point with its ground state (60 atoms, 1 k-point, 2,287 empty bands, 100 eV screening cutoff): 2.2 min on 16 vCPUs (Intel Xeon).", "Our DFT code, DD-RSH-CAM single point (60 atoms, 16 k-points): 2.5 min on 16 vCPUs (AMD EPYC).", "Our DFT code, r²SCAN single point, 2 runs (60 atoms): 9 s (24 k-points) and 16 s (72 k-points) on 16 vCPUs (AMD EPYC).", "Our DFT code, r²SCAN single point with band energies, 4 runs (60 atoms): from 12 s (24 k-points, bands at 15 k-points) to 33 s (24 k-points, bands at 64 k-points) on 16 vCPUs, summing to 75 s.", "Our DFT code, HSE06 single point (60 atoms, 16 k-points): 1.9 min on 16 vCPUs (AMD EPYC).", "Our DFT code, r²SCAN DFPT Γ-point phonons, permittivity and Born charges with their ground state (60 atoms, 24 k-points, further k-points of its own for the field's response): 5.1 min on 16 vCPUs (Intel Xeon).", "pydefect, finite-size charge corrections, 12 runs: 2 to 4 s each on 4 vCPUs, summing to 32 s.", "Its runs, timed or not, include those on the perfect crystal, and the semilocal search for the defect's structures."]}}